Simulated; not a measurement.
{"formula": "HfTe", "space_group": "P-6m2", "property": "relaxed structure and formation energy", "method": {"name": "r²SCAN", "program": "dft", "known_error": "On compounds other than oxides and halides in our tests, it missed measured formation enthalpies by 0.06 eV per atom and volumes by 1.6% on average. Its competing phases and elements may have used any of our builds. Put on one zero, their energies agreed within 0.13 meV per atom in nine of ten, but about one magnetic run in fifty ended in another state."}, "notes": ["A learned potential took the relaxation's first steps, and DFT finished it. No distortion of lower symmetry was looked for, except any that an order of spins or orbitals brings, so the crystal may be unstable against one.", "The hull is built from a list of measured and predicted phases of these elements, in the same method. Most of those were relaxed by a learned potential and then loosely by DFT, which in a few left the potential's cell as it was.", "In our tests the cohesive energies of 22 transition metals missed by 0.4 eV per atom on average, and a compound carries its elements' errors in proportion.", "The states at the Fermi level are averaged over about 0.1 eV.", "The formation energy is relative to hcp Hf and trigonal Te."], "structure": {"cell": {"a": 3.75, "c": 3.851}, "sites": [["Hf", "1a", 0, 0, 0], ["Te", "1d", "1/3", "2/3", 0.5]], "relaxed_in": "r²SCAN", "before_relaxation": {"source": "a calculated one from the Alexandria database", "space_group": "P-6m2", "cell": {"a": 3.737, "c": 3.891}, "sites": [["Hf", "1a", 0, 0, 0], ["Te", "1d", "1/3", "2/3", 0.5]]}}, "values": {"formation_energy_eV_per_atom": -0.767, "energy_above_hull_meV_per_atom": 42, "cohesive_energy_eV_per_atom": 5.08, "band_gap_eV": 0.0, "states_at_fermi_level_per_eV_per_atom": 0.09, "unenhanced_sommerfeld_coefficient_mJ_per_K2_per_mol_of_atoms": 0.22, "density_g_per_cm3": 10.84, "volume_Å3_per_atom": 23.44, "magnetic_order": "none", "formation_energy_with_spin_orbit_eV_per_atom": -0.758, "band_gap_with_spin_orbit_eV": 0.0, "states_at_fermi_level_with_spin_orbit_per_eV_per_atom": null, "dimensions_of_bonding": 3, "is_polar": false, "nearest_neighbours_Å": {"Hf–Te": 2.9}, "neighbours": {"Hf": "6 Te at 2.90 Å and 8 Hf (6 at 3.75 and 2 at 3.85 Å) [HfTe₆ trigonal prism]", "Te": "6 Hf at 2.90 Å"}, "lowest_mixture_of_other_formulas": [{"formula": "Hf3Te2", "space_group": "I4/mmm", "share_of_atoms": 0.625, "formation_energy_eV_per_atom": -0.698, "structure_is_from": "the Materials Project"}, {"formula": "HfTe2", "space_group": "P-3m1", "share_of_atoms": 0.375, "formation_energy_eV_per_atom": -0.994, "structure_is_from": "the Materials Project"}], "energy_above_that_mixture_meV_per_atom": 42}, "notes_on_the_results": {"notes": ["The values with spin–orbit coupling rest on a further run, with no atom moved. All the others leave it out. The states vary steeply with energy near the Fermi level, so their average can be far from the density at that level itself.", "Through its 6 Te, Hf shares faces with 2 Hf, edges with 6 Hf, and corners with 12 Hf (Hf–Te–Hf 136°).", "Another structure of this formula, one from Alexandria in space group P4/nmm, lies 14 meV per atom below the crystal. That structure has a formation energy of −0.781 eV per atom and 25.7 Å³ per atom, and is listed with 4 atoms in its primitive cell. On its own mesh of k-points, that structure's gap is zero in r²SCAN.", "The relaxed crystal is itself among the listed phases, one built by analogy with a form of ZrTe.", "No lower state came from starting with parallel spins.", "It has no gap, as the valence and conduction bands overlap, by at least 0.21 eV.", "With spin–orbit coupling it has no gap, as the valence and conduction bands overlap by at least 0.04 eV. Without it there is none, as they overlap by at least 0.21 eV. The two overlaps come from different k-points, so a change in them needn't all be the coupling's."]}, "run_times": {"relaxation_and_ground_state": ["The learned potential PET-MAD, first guess at the structure, which DFT may not use (2 atoms): 9 s on 4 vCPUs (AMD EPYC).", "r²SCAN single point, 4 runs (2 atoms): from 6 s (6×6×6 k-mesh, spin-polarised) to 10 s (11×11×11 k-mesh, spin-polarised, light settings) on 4 vCPUs, summing to 32 s.", "r²SCAN relaxation, 2 runs (2 atoms): 12 s (2,548 k-points, 5 steps) and 19 s (5,100 k-points, 3 steps) on 4 vCPUs (AMD EPYC).", "r²SCAN single point with band energies, 4 runs (2 atoms, 1,210 k-points): from 6 s (bands at 9 k-points) to 14 s (bands at 1,063 k-points) on 4 vCPUs (AMD EPYC), summing to 36 s.", "r²SCAN single point with density of states (2 atoms, 15×15×15 k-mesh): 9 s on 4 vCPUs (AMD EPYC).", "r²SCAN+SOC single point with density of states (2 atoms, 15×15×15 k-mesh): 11 s on 16 vCPUs (AMD EPYC).", "r²SCAN+SOC single point with band energies (2 atoms, 15×15×15 k-mesh, bands at 10 k-points): 22 s on 4 vCPUs (AMD EPYC).", "Together these used 12 vCPU-minutes."]}}